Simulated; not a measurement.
{"formula": "Cs2PbMnBr6", "space_group": "P-3m1", "property": "Bader charges", "method": {"name": "r²SCAN+U+rVV10 (U = 1.7 eV on Mn), with Bader's analysis of the density", "program": "our DFT code", "known_error": "In our tests on over 100 crystals, our DFT code's and VASP's mean charges of an element differed by 0.01 e in the median, and by about 0.3 e at most, in perchlorates, where our DFT code's match a calculation with all the electrons."}, "notes": ["A Bader charge is not an oxidation state: in a salt it's usually smaller, and in an alloy it also counts how the atoms share the space.", "Our own script averages the atoms' charges, and gives any maximum of the density on a bond between two like atoms of a non-metal or metalloid to those atoms.", "The values leave out spin–orbit coupling.", "The remaining notes are on the crystal's structure and ground state.", "In our tests on five chlorides and bromides, the gap in r²SCAN with a U was up to 1.5 eV too narrow.", "With spin–orbit coupling a gap in r²SCAN+U+rVV10 is usually too narrow, so it needn't be nearer the real one than the gap without.", "r²SCAN+U+rVV10 can choose the wrong magnetic order, or give one to a crystal that really has none."], "values": {"mean_charges_e": {"Cs": 0.87, "Pb": 1.15, "Mn": 1.34, "Br": -0.7}, "mean_basin_volumes_Å3": {"Cs": 41.1, "Pb": 24.5, "Mn": 12.3, "Br": 39.4}}, "structure": {"cell": {"a": 7.679, "c": 7.043}, "sites": [["Cs", "2d", "1/3", "2/3", 0.2754], ["Pb", "1a", 0, 0, 0], ["Mn", "1b", 0, 0, 0.5], ["Br", "6i", 0.1682, 0.8318, 0.72]], "relaxed_in": "r²SCAN+U+rVV10 (U = 1.7 eV on Mn)", "starting_structure": "a calculated one from the Alexandria database"}, "ground_state": {"method": "r²SCAN+U+rVV10", "program": "our DFT code", "energy_above_hull_meV_per_atom": 36, "magnetic_order": "antiferromagnetic"}, "notes_on_the_results": {"notes": ["The remaining notes are on the crystal's structure and ground state.", "The spins lie 7.0 Å or more apart and hardly couple, so they would be paramagnetic at all but the lowest temperatures."]}, "run_times": {"this_property": ["Our DFT code, r²SCAN+U+rVV10 single point with Bader charges (20 atoms, 72 k-points, spin-polarised): 1.9 min on 16 vCPUs (Intel Xeon)."]}}